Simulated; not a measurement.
{"material": "amorphous Ni₄₄Ti₂₇Al₁₉P₁₀", "nominal_atomic_percent": {"Al": 19.0, "Ni": 44.0, "P": 10.0, "Ti": 27.0}, "how_its_cells_were_made": "The learned potential PET-MAD-S 1.6 cooled 6 melts of about 100 atoms (starting temperature 1900 to 2000 K) at 20 to 22 K/ps, with its pressure corrected to DFT's, to 45% of their starting temperature, and then to 300 K in a few ps. VASP, in r²SCAN at one k-point, without spin, then relaxed each glass's atoms and volume at 0 K. So fast a quench leaves more disorder than a real glass has, and the composition may really crystallise or unmix.", "cell": "Number 5 of 6. One cell's values scatter about the glass's.", "atoms_in_the_cell": {"Al": 18, "Ni": 43, "P": 10, "Ti": 26}, "structure": {"method": "A learned potential's quench, relaxed in r²SCAN by VASP.", "cubic_cell_side_angstrom": 10.789, "positions_angstrom": {"Al": [[2.92, 3.09, 5.47], [6.84, 0.85, 10.55], [7.89, 9.46, 8.03], [8.15, 1.21, 8.31], [4.35, 0.05, 0.24], [4.83, 1.12, 5.5], [7.23, 3.36, 0.45], [0.45, 1.56, 3.25], [10.42, 4.02, 6.79], [1.7, 9.98, 0.36], [0.51, 10.49, 5.12], [0.48, 2.89, 0.71], [4.27, 2.42, 2.95], [4.17, 3.75, 9.36], [9.57, 4.96, 10.66], [10.15, 8.96, 1.39], [9.13, 1.36, 5.21], [0.75, 7.85, 9.55]], "Ni": [[2.93, 7.48, 8.43], [7.23, 0.17, 6.27], [8.66, 3.5, 8.58], [2.56, 1.0, 4.29], [5.67, 4.66, 7.54], [2.79, 3.77, 0.98], [6.51, 9.35, 10.08], [9.89, 8.17, 7.91], [1.01, 6.09, 7.55], [9.16, 2.03, 10.56], [10.3, 3.58, 4.22], [5.22, 3.78, 5.04], [9.28, 3.98, 1.97], [4.78, 2.39, 0.47], [5.8, 9.58, 1.64], [2.59, 7.6, 3.07], [2.01, 3.35, 7.74], [2.43, 1.37, 1.6], [3.89, 7.48, 6.01], [7.73, 7.14, 7.38], [9.51, 5.83, 8.45], [6.38, 3.53, 2.64], [2.02, 3.32, 3.3], [1.42, 9.97, 2.73], [10.0, 10.7, 7.21], [4.73, 10.77, 3.46], [6.29, 2.69, 9.12], [3.1, 9.92, 9.2], [9.71, 10.36, 3.31], [4.35, 2.55, 7.34], [1.31, 4.84, 5.23], [0.66, 2.09, 5.8], [4.61, 6.07, 9.36], [10.66, 0.58, 1.16], [6.8, 1.84, 4.34], [9.29, 9.04, 5.51], [8.24, 10.49, 1.19], [7.69, 8.25, 1.66], [5.28, 9.57, 5.76], [0.34, 4.09, 9.22], [1.26, 7.46, 0.99], [6.28, 1.16, 2.01], [9.79, 6.69, 1.67]], "P": [[1.85, 6.92, 5.26], [6.05, 5.56, 3.46], [9.67, 5.63, 3.58], [3.69, 9.35, 7.22], [0.99, 10.52, 8.7], [2.95, 6.03, 1.52], [7.98, 4.9, 6.93], [3.57, 9.4, 2.25], [6.12, 7.24, 0.04], [7.13, 8.53, 5.73]], "Ti": [[8.63, 7.63, 10.13], [0.14, 7.97, 3.8], [6.8, 2.65, 6.67], [8.58, 1.8, 2.46], [2.44, 0.74, 6.95], [3.57, 5.47, 3.95], [1.24, 8.65, 6.94], [3.38, 5.34, 7.1], [7.3, 10.23, 3.73], [5.95, 6.22, 5.79], [5.37, 8.01, 3.61], [5.31, 0.41, 8.23], [7.02, 5.39, 9.38], [0.87, 5.13, 2.3], [2.47, 1.7, 9.84], [7.95, 4.18, 4.52], [10.72, 1.93, 8.39], [9.87, 6.53, 5.95], [9.69, 10.37, 9.92], [5.5, 7.97, 8.25], [5.03, 5.0, 0.93], [3.71, 7.97, 0.12], [2.14, 5.48, 9.95], [8.02, 7.34, 3.81], [2.93, 9.41, 4.76], [7.55, 5.8, 1.52]]}}, "density": {"method": "The volume that VASP's r²SCAN gave after the learned potential's quench.", "known_error": "Against 31 measured amorphous metals it was 3% high on average, and its root-mean-square error in a change was 9%.", "g_per_cm3": 6.03}, "resistivity": {"method": "Calculated by the Kubo–Greenwood formula, in r²SCAN without spin, by our plane-wave PAW DFT code, at 500 eV on a shifted 3×3×3 mesh. The formula's delta function is broadened to a half-width of 0.1 eV at 1/e of its height. The conductivity is averaged over the axes. The structure is VASP's relaxed one, with no thermal motion, so the temperature enters only by the Fermi function. Spin–orbit coupling, localisation beyond the cell, and a real sample's impurities, voids and surfaces are left out.", "known_error": "It narrowly missed our bar on 93 measured amorphous metals with under 40% of Mn, Fe and Co. It was about 10% low on average, and the root-mean-square error of the logarithm was 26% (32% among films), against 53% for one constant. By a split made afterwards, the 71 that are based on transition metals give 21% against 28%, with 83% of clearly different pairs in the right order, where our bar is 85%. All ten that measure over 300 µΩ cm came out at 0.4 to 0.7 of that. Only one of the 93 held nitrogen, and none was a boride or phosphide of an early transition metal.", "cautions": ["Some of these results are doubtful; see the notes after them."], "at_300_k_microohm_cm": 189.0, "at_other_broadenings_microohm_cm": {"0.05 eV": 189.0, "0.2 eV": 197.0, "0.4 eV": 196.0}, "notes_on_the_results": {"cautions": ["In this cell, Bragg reflections are stronger than in most of our glasses, and such partial order can lower the resistivity.", "Among the checked alloys that were calculated at 100 to 200 µΩ cm, one constant did as well as this method (22%), so a small difference from another such alloy may not be real."]}}, "density_of_states": {"method": "Our sums over the same levels, in r²SCAN without spin, by our plane-wave PAW DFT code, each broadened by exp(−x²/s²) with s = 0.15 eV, and counting both spins.", "known_error": "It wasn't checked against measurements. A measured Sommerfeld coefficient is larger than the bare one, by the electrons' coupling to vibrations and spins.", "at_the_fermi_level_per_ev_and_atom": 0.66}, "run_times": ["r²SCAN ground state and Kubo–Greenwood sums in our DFT code (97 atoms): 170 s on 16 vCPUs (AMD EPYC)."]}